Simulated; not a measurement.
{"formula": "EuWO4", "space_group": "I4_1/a", "property": "magnetic order and moments", "units": {"net spin moment": "μB per formula unit", "spin moment of Eu": "μB", "spin moment of W": "μB"}, "notes": ["An atom's calculated moment is the spin within a sphere whose radius is about 0.4 of its shortest bond. That isn't what is measured: in an ionic crystal it leaves out part of the ion's spin, a tenth in one test. So no difference from a measured moment is worked out.", "A ground state's magnetic order is among collinear orders.", "A ground state's net spin moment is of the spins alone.", "A ground state's spin moment of Eu is of the spin within an atomic sphere.", "A ground state's spin moment of W is of the spin within an atomic sphere.", "A hybrid's magnetic order is among a few collinear orders from r²SCAN's search.", "The starting structure is a calculated one from the Open Quantum Materials Database, with 12 atoms in the primitive cell.", "The ground states with a U are in PBE+U (U = 6.2 eV on W).", "Each ground state has the lowest of a few collinear magnetic orders, which needn't be the real crystal's.", "A method without structure_from relaxed the crystal itself. Its time sums all of its runs on this crystal, with any search of magnetic orders. A method with structure_from starts from that ground state, whose runs its time leaves out, and so does one with relaxed_again_from, which then relaxes the crystal by its own method. Runs on elements and free atoms, which many crystals share, are mostly left out too. Machines differ, so like runs' times can differ severalfold. K-points are counted before symmetry."], "caution": "Some of these results are doubtful; see the notes after them.", "calculated": {"the local density approximation": [{"method": "LDA", "program": "dft", "qualified_as": {"net spin moment": "in its own antiferromagnetic order"}, "values": {"magnetic order": "antiferromagnetic", "net spin moment": 0.0, "spin moment of Eu": 6.47, "spin moment of W": 0.0}, "vCPU_hours": 0.71, "longest_run": "LDA single point with band energies (12 atoms, 245 k-points, bands at 17 k-points, spin-polarised): 70 s on 4 vCPUs (Intel Xeon)"}], "GGAs": [{"method": "BLYP", "program": "dft", "values": {"magnetic order": "ferromagnetic", "net spin moment": 7.0, "spin moment of Eu": 6.65, "spin moment of W": 0.06}, "vCPU_hours": 0.66, "longest_run": "BLYP single point (24 atoms, 32 k-points, spin-polarised, light settings): 67 s on 4 vCPUs (Intel Xeon)"}, {"method": "PBE", "program": "dft", "values": {"magnetic order": "ferromagnetic", "net spin moment": 7.0, "spin moment of Eu": 6.62, "spin moment of W": 0.07}, "vCPU_hours": 0.92, "longest_run": "PBE single point (48 atoms, 108 k-points, spin-polarised): 64 s on 16 vCPUs (AMD EPYC)"}, {"method": "PBEsol", "program": "dft", "values": {"magnetic order": "ferromagnetic", "net spin moment": 7.0, "spin moment of Eu": 6.54, "spin moment of W": 0.09}, "vCPU_hours": 1.1, "longest_run": "PBEsol single point (48 atoms, 108 k-points, spin-polarised): 1.7 min on 16 vCPUs (AMD EPYC)"}, {"method": "revPBE", "program": "dft", "values": {"magnetic order": "ferromagnetic", "net spin moment": 7.0, "spin moment of Eu": 6.69, "spin moment of W": 0.05}, "vCPU_hours": 0.71, "longest_run": "revPBE single point (12 atoms, 256 k-points, spin-polarised): 59 s on 4 vCPUs (Intel Xeon)"}, {"method": "RPBE", "program": "dft", "values": {"magnetic order": "ferromagnetic", "net spin moment": 7.0, "spin moment of Eu": 6.71, "spin moment of W": 0.04}, "vCPU_hours": 0.69, "longest_run": "RPBE single point with band energies (12 atoms, 200 k-points, bands at 18 k-points, spin-polarised): 52 s on 4 vCPUs (Intel Xeon)"}], "GGAs with dispersion forces": [{"method": "PBE+D3", "program": "dft", "caution": "Some of these results are doubtful; see the notes after them.", "values": {"magnetic order": "ferromagnetic", "net spin moment": 7.0, "spin moment of Eu": 6.59, "spin moment of W": 0.08}, "vCPU_hours": 1.2, "longest_run": "PBE+D3 single point (48 atoms, 64 k-points, spin-polarised): 80 s on 16 vCPUs (AMD EPYC)"}, {"method": "revPBE+D3", "program": "dft", "caution": "Some of these results are doubtful; see the notes after them.", "values": {"magnetic order": "ferromagnetic", "net spin moment": 7.0, "spin moment of Eu": 6.61, "spin moment of W": 0.07}, "vCPU_hours": 0.58, "longest_run": "revPBE+D3 single point with band energies (12 atoms, 256 k-points, bands at 9 k-points, spin-polarised): 55 s on 4 vCPUs (Intel Xeon)"}], "meta-GGAs": [{"method": "r²SCAN", "program": "dft", "values": {"magnetic order": "ferromagnetic", "net spin moment": 7.0, "spin moment of Eu": 6.66, "spin moment of W": 0.06}, "vCPU_hours": 1.0, "longest_run": "r²SCAN single point (48 atoms, 108 k-points, spin-polarised): 80 s on 16 vCPUs (AMD EPYC)"}, {"method": "r²SCAN+D3", "program": "dft", "caution": "Some of these results are doubtful; see the notes after them.", "values": {"magnetic order": "ferromagnetic", "net spin moment": 7.0, "spin moment of Eu": 6.65, "spin moment of W": 0.07}, "vCPU_hours": 2.2, "longest_run": "r²SCAN+D3 single point (48 atoms, 108 k-points, spin-polarised): 3.0 min on 16 vCPUs (AMD EPYC)"}, {"method": "r²SCAN+D4", "program": "dft", "values": {"magnetic order": "ferromagnetic", "net spin moment": 7.0, "spin moment of Eu": 6.65, "spin moment of W": 0.07}, "vCPU_hours": 2.3, "longest_run": "r²SCAN+D4 single point (48 atoms, 108 k-points, spin-polarised): 2.6 min on 16 vCPUs (AMD EPYC)"}, {"method": "r²SCAN+rVV10", "program": "dft", "values": {"magnetic order": "ferromagnetic", "net spin moment": 7.0, "spin moment of Eu": 6.63, "spin moment of W": 0.07}, "vCPU_hours": 1.1, "longest_run": "r²SCAN+rVV10 single point (48 atoms, 108 k-points, spin-polarised): 57 s on 16 vCPUs (AMD EPYC)"}], "functionals with a Hubbard U": [{"method": "PBE+U", "program": "dft", "values": {"magnetic order": "ferromagnetic", "net spin moment": 7.0, "spin moment of Eu": 6.46, "spin moment of W": 0.34}, "vCPU_hours": 7.5, "longest_run": "PBE+U relaxation (24 atoms, 300 k-points, spin-polarised, 9 steps): 8.4 min on 16 vCPUs (AMD EPYC)"}], "hybrid functionals": [{"method": "B3LYP", "program": "dft", "qualified_as": {"magnetic order": "undecided"}, "values": {"magnetic order": "ferromagnetic", "net spin moment": 7.0, "spin moment of Eu": 6.8, "spin moment of W": 0.01}, "vCPU_hours": 17, "longest_run": "B3LYP relaxation (24 atoms, 32 k-points, spin-polarised, 6 steps): 29 min on 16 vCPUs (AMD EPYC)"}, {"method": "HSE06", "program": "dft", "qualified_as": {"magnetic order": "undecided"}, "values": {"magnetic order": "ferromagnetic", "net spin moment": 7.0, "spin moment of Eu": 6.81, "spin moment of W": 0.01}, "vCPU_hours": 5.0, "longest_run": "HSE06 single point (24 atoms, 32 k-points, spin-polarised): 7.7 min on 16 vCPUs (AMD EPYC)"}, {"method": "HSE06+D3", "program": "dft", "qualified_as": {"magnetic order": "undecided"}, "caution": "Some of these results are doubtful; see the notes after them.", "values": {"magnetic order": "ferromagnetic", "net spin moment": 7.0, "spin moment of Eu": 6.79, "spin moment of W": 0.01}, "vCPU_hours": 13, "longest_run": "HSE06+D3 relaxation (24 atoms, 32 k-points, spin-polarised, 5 steps): 21 min on 16 vCPUs (AMD EPYC)"}, {"method": "HSEsol", "program": "dft", "qualified_as": {"magnetic order": "undecided"}, "values": {"magnetic order": "ferromagnetic", "net spin moment": 7.0, "spin moment of Eu": 6.78, "spin moment of W": 0.01}, "vCPU_hours": 28, "longest_run": "HSEsol relaxation (24 atoms, 32 k-points, spin-polarised, 5 steps): 33 min on 16 vCPUs (AMD EPYC)"}, {"method": "PBE0", "program": "dft", "qualified_as": {"magnetic order": "undecided"}, "values": {"magnetic order": "ferromagnetic", "net spin moment": 7.0, "spin moment of Eu": 6.81, "spin moment of W": 0.01}, "vCPU_hours": 5.8, "longest_run": "PBE0 single point (24 atoms, 32 k-points, spin-polarised): 7.8 min on 16 vCPUs (AMD EPYC)"}, {"method": "r²SCAN0", "program": "dft", "qualified_as": {"magnetic order": "undecided"}, "values": {"magnetic order": "ferromagnetic", "net spin moment": 7.0, "spin moment of Eu": 6.83, "spin moment of W": 0.01}, "vCPU_hours": 17, "longest_run": "r²SCAN0 relaxation (24 atoms, 32 k-points, spin-polarised, 6 steps): 29 min on 16 vCPUs (AMD EPYC)"}, {"method": "r²SCANh", "program": "dft", "values": {"magnetic order": "ferromagnetic", "net spin moment": 7.0, "spin moment of Eu": 6.76, "spin moment of W": 0.03}, "vCPU_hours": 14, "longest_run": "r²SCANh relaxation (24 atoms, 32 k-points, spin-polarised, 5 steps): 19 min on 16 vCPUs (AMD EPYC)"}]}, "notes_on_the_results": {"notes_on_several_methods": [{"methods": ["PBE+D3", "revPBE+D3", "r²SCAN+D3", "HSE06+D3"], "note": "D3's coefficients change steeply with this crystal's size, which may have given it a false cell, energy, modulus or magnetic order."}]}}